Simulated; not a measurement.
{"material": "amorphous SiO₂/largely crystalline HfO₂ with an oxide layer of 75% Al and 25% Ca", "family": "dipole layers between amorphous silica and largely crystalline hafnia", "design": {"dopant": "Ca", "codopant": "Al", "share": 75}, "added_cations_1e14_per_cm2": {"Al": 5.44, "Ca": 1.81}, "method": "Learned potentials made this structure. NEP89 quenched the two films, and PET-MAD relaxed them, and then, with every mass set to 25 u, melted the middle of the stack at 5000 K, held it at 3200 K for 4.5 ps, cooled it to 1400 K in 9 ps and then to 100 K, and relaxed it. r²SCAN at 500 eV (PAW, Γ point, dipole correction) then relaxed it for up to 12 steps, towards 0.12 eV/Å. Atoms tagged 0 stayed where the potentials put them, and those tagged 2 moved as one body. The undoped stacks' and crystalline oxides' values were calculated beforehand in the DFT code, with the same PAW files. A threshold shift is the vacuum step of a blank, which is the same stack with a layer of HfO₂, less this stack's.", "check_against_measurements": "This method missed its check: for six elements, differences between mean shifts were 0.32 V off, where 0.25 was allowed and predicting no change gives 0.44. That supports a large change's direction, and not its size. The other quantities are unchecked. Measured with Al alone, in other stacks: +40 mV for each 10¹⁴/cm² (Suarez-Segovia et al., IEEE Electron Device Letters), and +0.12 V for 0.56 nm of its oxide (Zheng et al., IEEE Transactions on Electron Devices, 2022). No measured shift was compared for Ca.", "limits": "There is no silicon channel, gate metal or fixed charge, and the layer was put at the interface by hand. The potentials have no explicit long-range electrostatics. PET-MAD's energies favour large dipoles more than r²SCAN's do, so it probably exaggerates differences between layers. The slab's free faces can set its gap. The melt's height is fixed by an assumed volume for each oxide, which the added thickness mostly repeats.", "note": "This is one small glass. Its step scatters from glass to glass by 0.6 to 1.2 V, depending on the layer, so only the mean of many is a prediction. A state's shares are as the DFT code divides it among the atoms, and another division would give other shares.", "zero_of_the_shifts": "The blank only adds HfO₂ to HfO₂, which should shift nothing, yet its vacuum step lies 0.26 ± 0.05 V from that of the stack with no layer, for an unknown cause. So the zero of these shifts is unsure by about that much, and those from the blank were mostly more negative than the measured ones. This layer's mean shift is negative from the blank and positive from the stack with no layer, so the calculation doesn't show which way it moves a threshold.", "threshold_shift_of_all_cells_V": {"mean": -0.211, "standard_error": 0.076, "cells": 126, "mean_from_the_stack_with_no_layer": 0.06}, "r2SCAN": {"vacuum_step_hafnia_less_silica_eV": -1.546, "slab_gap_eV": 4.407, "highest_filled_state_shares": {"O": 0.95, "Si": 0.01, "Hf": 0.04, "Al": 0.0, "Ca": 0.0}, "lowest_empty_state_shares": {"O": 0.4, "Si": 0.0, "Hf": 0.6, "Al": 0.0, "Ca": 0.0}, "threshold_shift_V": 0.596, "largest_force_left_eV_per_angstrom": 0.053, "dopants": {"Al": {"effective_coordination_number": 4.33, "oxygen_bond_angstrom": 1.799, "share_of_its_oxygens_on_Si": 0.39, "share_of_its_oxygens_on_Hf": 0.61}, "Ca": {"effective_coordination_number": 4.99, "oxygen_bond_angstrom": 2.364, "share_of_its_oxygens_on_Si": 0.56, "share_of_its_oxygens_on_Hf": 0.44}}, "Si_O_Si_bridges": 40, "oxygens_on_one_Si": 16, "O_O_bonds": 0}, "structure_from_the_learned_potentials": {"cell_angstrom": [10.5, 10.5, 28.0], "elements": "O O O O Si O O Si O O O Si O O Si O O Si O O O O O O O O O O Si O Si O Si O O Si O Si O O O O Si O Si O O Si O O Si Si Si O O Si O O O O O Si Si O Si Si O Si Si Si O O O O O O O O O O Hf Hf Hf Hf Hf O Hf O O Hf Hf O O O O O O O O Hf O O O Hf Hf O Hf O O Hf Hf O Hf O O Hf O O O O O O Hf O O Hf Hf Hf O O Hf Hf Hf O Hf O O O O O O O O O Al Al Ca O O Al O O Al O O Ca O Al Al O O O O", "tags": "0100001010110000100011001011011001110111011010101010100011111110001101102121212122212111221212222211221212211112222121111221121121112222111112211111111111111111111", "positions_angstrom": [[1.927, 1.31, 7.512], [9.303, 1.144, 11.43], [3.949, 4.829, 5.741], [0.362, 1.265, 5.391], [1.901, 1.433, 5.879], [4.692, 8.739, 5.257], [7.673, 3.576, 12.058], [2.369, 4.428, 5.871], [10.498, 3.632, 11.999], [0.579, 6.617, 7.315], [2.131, 7.185, 10.088], [6.393, 4.492, 11.82], [9.398, 4.539, 7.092], [5.057, 4.369, 7.942], [8.849, 8.543, 5.936], [2.846, 0.21, 5.365], [4.121, 6.201, 11.408], [0.757, 1.27, 8.628], [10.086, 7.746, 5.215], [2.122, 8.178, 5.736], [3.69, 1.533, 16.786], [0.085, 6.206, 11.849], [7.41, 8.107, 5.304], [7.438, 3.297, 8.317], [5.303, 2.516, 9.764], [5.612, 6.641, 6.55], [4.71, 7.901, 9.38], [0.673, 6.705, 14.462], [5.364, 5.053, 6.511], [2.343, 4.099, 10.909], [3.908, 0.718, 13.285], [6.166, 9.104, 7.375], [8.04, 3.655, 6.84], [3.593, 2.054, 14.15], [0.172, 4.779, 9.429], [9.645, 9.016, 8.911], [9.86, 1.13, 7.824], [3.857, 2.657, 15.623], [4.288, 1.124, 11.764], [0.841, 2.271, 9.83], [2.357, 2.89, 5.317], [8.402, 9.691, 9.746], [2.487, 8.862, 12.79], [6.804, 4.389, 6.03], [0.85, 3.744, 10.548], [1.598, 4.3, 7.326], [8.091, 9.464, 12.402], [5.981, 8.136, 6.067], [6.79, 0.816, 11.141], [1.528, 5.65, 5.116], [5.342, 1.106, 10.543], [9.491, 1.085, 6.237], [6.055, 3.75, 9.064], [8.904, 10.156, 5.785], [3.611, 9.394, 7.563], [0.962, 7.053, 5.797], [5.797, 9.539, 16.455], [3.604, 8.734, 11.613], [10.042, 7.778, 9.955], [0.491, 10.017, 9.003], [6.376, 4.844, 10.214], [8.2, 0.012, 11.179], [7.016, 6.169, 14.164], [8.875, 8.168, 7.511], [4.966, 9.235, 8.454], [0.256, 5.11, 7.83], [6.804, 5.938, 12.551], [0.786, 7.376, 10.958], [3.306, 9.262, 5.963], [3.692, 7.47, 10.579], [5.06, 10.494, 9.418], [8.444, 2.309, 6.017], [2.677, 6.634, 22.822], [2.802, 8.027, 18.93], [2.673, 1.385, 22.825], [0.993, 5.898, 16.917], [6.175, 9.074, 22.88], [4.997, 10.211, 13.981], [4.422, 1.425, 20.87], [9.584, 2.945, 18.983], [9.676, 5.263, 21.35], [4.426, 2.678, 22.455], [0.926, 7.927, 22.452], [7.958, 1.766, 18.763], [7.924, 7.927, 22.452], [2.495, 10.396, 13.279], [1.17, 7.021, 18.774], [8.285, 3.372, 16.795], [7.924, 1.427, 20.87], [0.926, 2.677, 22.453], [1.049, 1.741, 18.773], [2.676, 9.075, 22.884], [8.41, 6.981, 14.176], [0.927, 4.148, 21.064], [0.921, 1.426, 20.868], [2.676, 3.826, 22.882], [9.674, 6.631, 22.822], [7.923, 6.677, 20.868], [2.288, 5.048, 13.456], [4.667, 8.55, 15.232], [6.174, 6.634, 22.822], [9.676, 3.823, 22.876], [3.643, 7.23, 16.481], [2.678, 0.013, 21.356], [9.743, 7.251, 15.713], [6.175, 1.385, 22.825], [6.175, 5.264, 21.351], [6.47, 5.398, 19.05], [0.177, 8.19, 17.478], [7.85, 6.855, 18.788], [4.279, 1.346, 18.697], [7.925, 9.4, 21.064], [6.175, 0.014, 21.355], [9.676, 9.071, 22.876], [6.176, 3.825, 22.879], [9.732, 9.978, 17.331], [4.423, 6.675, 20.865], [7.109, 4.79, 15.004], [8.256, 8.723, 18.276], [9.69, 0.369, 19.257], [6.143, 2.685, 18.446], [4.425, 4.148, 21.065], [4.425, 7.926, 22.452], [2.916, 4.012, 15.936], [5.83, 7.101, 14.71], [7.926, 2.678, 22.453], [2.385, 6.072, 15.273], [6.252, 4.206, 17.15], [4.425, 9.398, 21.066], [2.529, 5.474, 19.145], [9.892, 4.424, 17.602], [4.32, 6.804, 18.63], [9.677, 0.013, 21.353], [0.929, 9.4, 21.066], [2.676, 5.263, 21.352], [7.925, 4.15, 21.063], [5.39, 3.123, 15.785], [9.74, 5.748, 19.189], [1.107, 3.482, 17.666], [8.527, 6.108, 16.987], [9.916, 4.486, 14.636], [9.676, 1.381, 22.825], [0.924, 6.674, 20.868], [2.964, 7.929, 14.074], [6.69, 9.528, 17.945], [2.776, 4.177, 17.857], [7.606, 10.481, 14.485], [6.128, 0.197, 19.185], [1.059, 8.515, 12.106], [8.456, 3.57, 14.973], [8.561, 2.089, 14.064], [5.979, 7.901, 18.544], [0.43, 5.116, 13.26], [0.65, 0.793, 17.12], [3.016, 2.845, 19.006], [8.471, 7.385, 11.829], [2.638, 0.331, 19.237], [3.451, 4.739, 12.076], [9.027, 2.554, 12.384], [9.245, 9.169, 15.517], [4.998, 3.973, 12.416], [7.912, 0.514, 17.216], [4.444, 4.993, 17.634]]}, "structure_after_r2SCAN": {"cell_angstrom": [10.5, 10.5, 28.0], "elements": "O O O O Si O O Si O O O Si O O Si O O Si O O O O O O O O O O Si O Si O Si O O Si O Si O O O O Si O Si O O Si O O Si Si Si O O Si O O O O O Si Si O Si Si O Si Si Si O O O O O O O O O O Hf Hf Hf Hf Hf O Hf O O Hf Hf O O O O O O O O Hf O O O Hf Hf O Hf O O Hf Hf O Hf O O Hf O O O O O O Hf O O Hf Hf Hf O O Hf Hf Hf O Hf O O O O O O O O O Al Al Ca O O Al O O Al O O Ca O Al Al O O O O", "tags": "0100001010110000100011001011011001110111011010101010100011111110001101102121212122212111221212222211221212211112222121111221121121112222111112211111111111111111111", "positions_angstrom": [[1.927, 1.31, 7.512], [9.345, 1.224, 11.252], [3.949, 4.829, 5.741], [0.362, 1.265, 5.391], [1.901, 1.433, 5.879], [4.692, 8.739, 5.257], [7.841, 3.671, 11.929], [2.369, 4.428, 5.871], [10.671, 3.685, 11.955], [0.579, 6.617, 7.315], [2.229, 7.189, 10.022], [6.549, 4.576, 11.727], [9.398, 4.539, 7.092], [5.057, 4.369, 7.942], [8.849, 8.543, 5.936], [2.846, 0.21, 5.365], [4.231, 6.293, 11.418], [0.757, 1.27, 8.628], [10.086, 7.746, 5.215], [2.122, 8.178, 5.736], [4.049, 1.672, 16.498], [0.188, 6.248, 11.771], [7.41, 8.107, 5.304], [7.438, 3.297, 8.317], [5.314, 2.563, 9.725], [5.612, 6.641, 6.55], [4.798, 7.884, 9.34], [0.92, 6.833, 14.24], [5.364, 5.053, 6.511], [2.493, 4.145, 10.782], [3.925, 0.854, 13.146], [6.166, 9.104, 7.375], [8.04, 3.655, 6.84], [3.714, 2.241, 13.945], [0.212, 4.79, 9.423], [9.677, 9.025, 8.872], [9.86, 1.13, 7.824], [4.162, 2.84, 15.373], [4.254, 1.203, 11.613], [0.92, 2.292, 9.806], [2.357, 2.89, 5.317], [8.432, 9.658, 9.737], [2.58, 8.992, 12.657], [6.804, 4.389, 6.03], [0.986, 3.778, 10.489], [1.598, 4.3, 7.326], [8.164, 9.584, 12.358], [5.981, 8.136, 6.067], [6.81, 0.868, 11.076], [1.528, 5.65, 5.116], [5.364, 1.147, 10.464], [9.491, 1.085, 6.237], [6.073, 3.783, 9.04], [8.904, 10.156, 5.785], [3.611, 9.394, 7.563], [0.962, 7.053, 5.797], [6.301, 9.689, 16.058], [3.669, 8.85, 11.461], [10.139, 7.783, 9.871], [0.51, 10.035, 8.994], [6.432, 4.913, 10.133], [8.23, 0.088, 11.105], [7.262, 6.315, 13.987], [8.875, 8.168, 7.511], [4.966, 9.235, 8.454], [0.256, 5.11, 7.83], [6.995, 6.037, 12.397], [0.886, 7.407, 10.882], [3.306, 9.262, 5.963], [3.771, 7.508, 10.535], [5.089, 10.521, 9.363], [8.444, 2.309, 6.017], [3.106, 6.895, 22.486], [3.194, 8.282, 18.691], [3.102, 1.645, 22.489], [1.415, 6.107, 16.669], [6.604, 9.335, 22.545], [5.034, 10.372, 13.81], [4.851, 1.685, 20.535], [10.011, 3.185, 18.666], [10.105, 5.524, 21.015], [4.854, 2.938, 22.119], [1.355, 8.187, 22.117], [8.379, 2.024, 18.407], [8.353, 8.188, 22.116], [2.516, 10.524, 13.161], [1.573, 7.276, 18.458], [8.586, 3.535, 16.629], [8.353, 1.688, 20.534], [1.354, 2.937, 22.118], [1.477, 1.973, 18.436], [3.105, 9.335, 22.548], [8.642, 7.144, 13.96], [1.356, 4.409, 20.729], [1.35, 1.686, 20.533], [3.104, 4.086, 22.546], [10.103, 6.892, 22.487], [8.351, 6.937, 20.532], [2.461, 5.12, 13.311], [4.949, 8.724, 15.024], [6.602, 6.894, 22.487], [10.104, 4.083, 22.54], [3.937, 7.487, 16.284], [3.106, 0.274, 21.02], [10.02, 7.519, 15.432], [6.604, 1.645, 22.489], [6.604, 5.524, 21.016], [6.842, 5.654, 18.75], [0.594, 8.436, 17.128], [8.247, 7.087, 18.465], [4.71, 1.58, 18.388], [8.354, 9.66, 20.729], [6.604, 0.274, 21.019], [10.105, 9.332, 22.54], [6.605, 4.085, 22.544], [10.17, 10.23, 16.987], [4.852, 6.935, 20.53], [7.432, 4.947, 14.826], [8.685, 8.938, 17.928], [10.117, 0.608, 18.906], [6.509, 2.908, 18.193], [4.854, 4.408, 20.73], [4.854, 8.186, 22.117], [3.29, 4.225, 15.689], [6.043, 7.201, 14.52], [8.354, 2.938, 22.118], [2.681, 6.27, 15.032], [6.574, 4.409, 16.885], [4.854, 9.658, 20.73], [2.942, 5.734, 18.84], [10.301, 4.642, 17.245], [4.712, 7.07, 18.333], [10.106, 0.273, 21.017], [1.358, 9.66, 20.73], [3.104, 5.523, 21.017], [8.354, 4.41, 20.728], [5.708, 3.286, 15.522], [10.156, 5.99, 18.85], [1.521, 3.722, 17.386], [8.891, 6.323, 16.689], [10.243, 4.59, 14.672], [10.104, 1.641, 22.49], [1.353, 6.934, 20.532], [3.168, 8.083, 13.91], [7.127, 9.75, 17.6], [3.171, 4.438, 17.572], [7.831, 10.679, 14.401], [6.554, 0.412, 18.839], [1.155, 8.584, 11.995], [8.745, 3.695, 14.83], [8.816, 2.234, 13.918], [6.385, 8.151, 18.206], [0.631, 5.205, 13.183], [1.069, 1.056, 16.762], [3.466, 3.092, 18.67], [8.564, 7.549, 11.639], [3.053, 0.576, 18.921], [3.606, 4.764, 11.963], [9.185, 2.636, 12.226], [9.615, 9.426, 15.186], [5.169, 4.057, 12.354], [8.32, 0.734, 16.878], [4.82, 5.266, 17.315]]}, "run_times": ["melt and quench of 2 cells with the learned potential PET-MAD, 64 runs (163 atoms): 1,989 to 5,285 s each on 4 vCPUs (AMD EPYC, Intel Xeon).", "r²SCAN relaxation, 127 runs (163 atoms): 100 to 832 s each on 16 vCPUs (AMD EPYC, Intel Xeon).", "HSE06 single point, 4 runs (163 atoms): 403 to 799 s each on 16 vCPUs (AMD EPYC, Intel Xeon)."]}